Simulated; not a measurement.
{"formula": "Ni8Si2As", "space_group": "Immm", "property": "relaxed structure and formation energy", "method": {"name": "r²SCAN", "program": "dft", "known_error": "On alloys and other crystals with few anions or none in our tests, it missed measured formation enthalpies by 0.05 eV per atom and volumes by 1.5% on average. Its competing phases and elements may have used any of our builds. Put on one zero, their energies agreed within 0.13 meV per atom in nine of ten, but about one magnetic run in fifty ended in another state."}, "notes": ["A learned potential took the relaxation's first steps, and DFT finished it. No distortion of lower symmetry was looked for, except any that an order of spins or orbitals brings, so the crystal may be unstable against one.", "The hull is built from a list of measured and predicted phases of these elements, in the same method. Most of those were relaxed by a learned potential and then loosely by DFT, which in a few left the potential's cell as it was.", "In our tests the cohesive energies of 22 transition metals missed by 0.4 eV per atom on average, and a compound carries its elements' errors in proportion.", "The states at the Fermi level are averaged over about 0.1 eV.", "A label such as Ni1 counts that element's sites, in the structure's order.", "The formation energy is relative to ferromagnetic fcc Ni, diamond Si and black As (not its usual form)."], "structure": {"cell": {"a": 3.629, "b": 6.301, "c": 10.661}, "sites": [["Ni", "4g", 0, 0.3054, 0], ["Ni", "4i", 0, 0, 0.1502], ["Ni", "8l", 0, 0.2249, 0.337], ["Si", "4j", 0.5, 0, 0.3153], ["As", "2b", 0, 0.5, 0.5]], "relaxed_in": "r²SCAN", "before_relaxation": {"source": "a calculated one from the Alexandria database", "space_group": "Immm", "cell": {"a": 3.672, "b": 6.407, "c": 10.715}, "sites": [["Ni", "4g", 0, 0.3087, 0], ["Ni", "4i", 0, 0, 0.1473], ["Ni", "8l", 0, 0.2229, 0.3368], ["Si", "4j", 0.5, 0, 0.3134], ["As", "2b", 0, 0.5, 0.5]]}}, "values": {"formation_energy_eV_per_atom": -0.33, "energy_above_hull_meV_per_atom": 56, "cohesive_energy_eV_per_atom": 4.82, "band_gap_eV": 0.0, "states_at_fermi_level_per_eV_per_atom": 0.47, "unenhanced_sommerfeld_coefficient_mJ_per_K2_per_mol_of_atoms": 1.11, "density_g_per_cm3": 8.18, "volume_Å3_per_atom": 11.08, "magnetic_order": "none", "dimensions_of_bonding": 3, "is_polar": false, "nearest_neighbours_Å": {"Ni–Si": 2.31, "Ni–As": 2.42}, "neighbours": {"Ni1": "2 Si at 2.32 Å, 7 Ni (1 at 2.45, 2 at 2.50 and 4 at 2.52 Å) and 2 As at 2.64 Å", "Ni2": "2 As at 2.42 Å, 8 Ni (2 at 2.44, 2 at 2.50 and 4 at 2.51 Å) and 2 Si at 2.53 Å", "Ni3": "3 Si (2 at 2.31 and 1 at 2.38 Å), 8 Ni at 2.44 to 2.83 Å and 1 As at 2.45 Å", "Si": "10 Ni at 2.31 to 2.53 Å", "As": "12 Ni (4 at 2.42, 4 at 2.45 and 4 at 2.64 Å) [AsNi₁₂ cuboctahedron]"}, "shortest_distances_of_other_pairs_Å": {"Si–Si": 3.63}, "lowest_mixture_of_other_formulas": [{"formula": "Ni3Si", "space_group": "Pm-3m", "share_of_atoms": 0.727, "formation_energy_eV_per_atom": -0.437, "structure_is_from": "the Materials Project"}, {"formula": "Ni12As5", "space_group": "I4/m", "share_of_atoms": 0.189, "formation_energy_eV_per_atom": -0.224, "structure_is_by_analogy": true}, {"formula": "Ni11As8", "space_group": "P4_12_12", "share_of_atoms": 0.084, "formation_energy_eV_per_atom": -0.309, "structure_is_from": "the Materials Project"}], "energy_above_that_mixture_meV_per_atom": 56}, "notes_on_the_results": {"notes": ["Another structure of this formula, one from Alexandria in space group C2/m, lies 7 meV per atom below the crystal. That structure has a formation energy of −0.337 eV per atom and 11.1 Å³ per atom, and is listed with 11 atoms in its primitive cell. On its own mesh of k-points, that structure's gap is zero in r²SCAN.", "No lower state came from starting with parallel or opposed spins."]}, "run_times": {"relaxation_and_ground_state": ["The learned potential PET-OMat, first guess at the structure, which DFT may not use (11 atoms): 15 s on 4 vCPUs (AMD EPYC).", "r²SCAN single point, 9 runs (11 atoms): from 8 s (300 k-points, light settings) to 36 s (768 k-points) on 4 vCPUs, summing to 3.5 min.", "r²SCAN single point, 2 runs (22 atoms, 150 k-points, spin-polarised, light settings): 19 to 34 s each on 16 vCPUs (Intel Xeon).", "r²SCAN relaxation, 2 runs (11 atoms): 11 s (300 k-points, 6 steps) and 15 s (768 k-points, 4 steps) on 16 vCPUs (Intel Xeon).", "r²SCAN single point with band energies (11 atoms, 432 k-points, bands at 323 k-points): 9 s on 16 vCPUs (AMD EPYC).", "Together these used 39 vCPU-minutes."]}}